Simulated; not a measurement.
{"formula": "C14H13N3O2", "space_group": "P-1", "property": "relaxed structure and formation energy", "method": {"name": "r²SCAN+rVV10", "program": "dft", "known_error": "On molecular and organic crystals with hydrogen in our tests, none with a Hubbard U, it put 14 formation energies 0.1 eV per atom below their measured enthalpies, and made volumes 5% too small, on average. Its competing phases and elements may have used any of our builds. Put on one zero, their energies agreed within 0.13 meV per atom in nine of ten, but about one magnetic run in fifty ended in another state."}, "notes": ["The hull is built from a list of measured and predicted phases of these elements, in the same method. Most of those were relaxed by a learned potential and then loosely by DFT, which in a few left the potential's cell as it was.", "The formation energy leaves out zero-point energy, which matters with so much hydrogen.", "The cohesive energy is relative to free atoms, and not to free molecules.", "An organic compound can lie far above the hull and still keep, since its bonds change only over high barriers.", "The groups are judged by their atoms' distances, and leave out bonds to metals.", "A label such as C1 counts that element's sites, in the structure's order.", "The formation energy is relative to graphite, H₂ molecules, O₂ molecules and N₂ molecules.", "Our list of phases has no other structure of this formula, so none was compared.", "In a crystal of molecules, the gap in r²SCAN+rVV10 was typically 35 to 45% narrower than by G₀W₀ in our tests."], "values": {"formation_energy_eV_per_atom": -0.109, "energy_above_hull_meV_per_atom": 232, "cohesive_energy_eV_per_atom": 5.06, "band_gap_eV": 3.29, "gap_is_direct": false, "least_direct_gap_eV": 3.3, "density_g_per_cm3": 1.4, "volume_Å3_per_atom": 9.45, "magnetic_order": "none", "covalent_groups_of_non_metals_per_formula_unit": {"C14H13N3O2": 1}, "dimensions_of_bonding": 0, "is_polar": false, "nearest_neighbours_Å": {"C–H": 1.08, "C–O": 1.22, "C–N": 1.28}, "neighbours": {"C1 and C14": "1 H at 1.09 Å, 1 N at 1.33 Å and 1 C at 1.39 Å (N–C–C 123 to 124°)", "C2, C3, C4, C8, C9 and C12": "1 H at 1.08 to 1.09 Å and 2 C at 1.39 Å (C–C–C 118 to 119°)", "C5": "3 H at 1.09 Å and 1 C at 1.50 Å", "C6 and C11": "1 N at 1.34 Å and 2 C at 1.39 to 1.51 Å", "C7": "2 H at 1.09 Å (108° apart), 1 O at 1.45 Å and 1 C at 1.50 Å (O–C–C 107°)", "C10 and C13": "1 N at 1.28 to 1.37 Å, 1 O at 1.22 to 1.33 Å and 1 C at 1.48 to 1.51 Å", "H1, H2, H3, H4, H5, H6, H7, H8, H9, H10, H11, H12 and H13": "1 C at 1.08 to 1.09 Å", "O1": "2 C at 1.33 and 1.45 Å (117° apart)", "O2": "1 C at 1.22 Å", "N1, N2 and N3": "2 C at 1.28 to 1.37 Å (118 to 125° apart)"}, "lowest_mixture_of_other_formulas": [{"formula": "NH3·H2O", "space_group": "Pbca", "share_of_atoms": 0.438, "formation_energy_eV_per_atom": -0.675}, {"formula": "C", "share_of_atoms": 0.438}, {"formula": "NH3", "space_group": "P2_13", "share_of_atoms": 0.125, "formation_energy_eV_per_atom": -0.365, "structure_is_from": "the Materials Project"}], "energy_above_that_mixture_meV_per_atom": 232}, "structure": {"cell": {"a": 7.486, "b": 8.282, "c": 10.957, "alpha": 80.03, "beta": 71.29, "gamma": 70.56}, "sites": [["C", "2i", 0.0216, 0.2002, 0.2129], ["C", "2i", 0.0803, 0.3078, 0.4134], ["C", "2i", 0.0927, 0.7329, 0.5667], ["C", "2i", 0.1228, 0.7887, 0.6688], ["C", "2i", 0.1327, 0.7646, 0.2275], ["C", "2i", 0.2172, 0.2902, 0.2917], ["C", "2i", 0.2491, 0.7123, 0.0931], ["C", "2i", 0.332, 0.1665, 0.8749], ["C", "2i", 0.3356, 0.3172, 0.7965], ["C", "2i", 0.3736, 0.8497, 0.8905], ["C", "2i", 0.3785, 0.0163, 0.8152], ["C", "2i", 0.3836, 0.3123, 0.6635], ["C", "2i", 0.4066, 0.331, 0.2719], ["C", "2i", 0.4305, 0.1554, 0.6133], ["H", "2i", 0.0029, 0.1573, 0.1307], ["H", "2i", -0.0159, 0.848, 0.2301], ["H", "2i", 0.1129, 0.3513, 0.4892], ["H", "2i", 0.1206, 0.6503, 0.292], ["H", "2i", 0.2033, 0.7194, 0.4736], ["H", "2i", 0.1774, 0.647, 0.0532], ["H", "2i", 0.2067, 0.8321, 0.263], ["H", "2i", 0.2551, 0.8222, 0.6579], ["H", "2i", 0.2987, 0.1652, 0.9789], ["H", "2i", 0.3037, 0.4372, 0.8378], ["H", "2i", 0.3985, 0.6286, 0.0878], ["H", "2i", 0.3879, 0.4267, 0.5995], ["H", "2i", 0.4696, 0.1469, 0.5097], ["O", "2i", 0.2628, 0.8685, 0.012], ["O", "2i", 0.4219, 0.4081, 0.3521], ["N", "2i", 0.1891, 0.2377, 0.1925], ["N", "2i", 0.4287, 0.0098, 0.6871], ["N", "2i", 0.4529, 0.7023, 0.8448]], "relaxed_in": "r²SCAN+rVV10", "before_relaxation": {"source": "a measured one from the Crystallography Open Database", "space_group": "P-1", "cell": {"a": 7.751, "b": 8.338, "c": 11.204, "alpha": 81.17, "beta": 70.9, "gamma": 71.73}, "sites": [["C", "2i", 0.0245, 0.2102, 0.2165], ["C", "2i", 0.085, 0.3023, 0.4163], ["C", "2i", 0.0847, 0.7323, 0.5664], ["C", "2i", 0.1158, 0.7794, 0.6679], ["C", "2i", 0.1269, 0.7576, 0.2157], ["C", "2i", 0.2181, 0.2878, 0.2969], ["C", "2i", 0.2456, 0.7073, 0.0837], ["C", "2i", 0.3419, 0.1551, 0.8776], ["C", "2i", 0.349, 0.3036, 0.8041], ["C", "2i", 0.3777, 0.8436, 0.8862], ["C", "2i", 0.3834, 0.01, 0.8158], ["C", "2i", 0.3951, 0.3029, 0.6739], ["C", "2i", 0.4028, 0.3267, 0.2779], ["C", "2i", 0.4361, 0.152, 0.6207], ["H", "2i", 0.0015, 0.1783, 0.1475], ["H", "2i", 0.0036, 0.8329, 0.2136], ["H", "2i", 0.1102, 0.3351, 0.484], ["H", "2i", 0.1098, 0.6573, 0.2693], ["H", "2i", 0.1771, 0.7237, 0.4868], ["H", "2i", 0.1843, 0.646, 0.0498], ["H", "2i", 0.1907, 0.8151, 0.2492], ["H", "2i", 0.2298, 0.8041, 0.6592], ["H", "2i", 0.3102, 0.1529, 0.9662], ["H", "2i", 0.3225, 0.4048, 0.8424], ["H", "2i", 0.3717, 0.6334, 0.0843], ["H", "2i", 0.3983, 0.4032, 0.623], ["H", "2i", 0.4688, 0.1512, 0.5322], ["O", "2i", 0.2631, 0.861, 0.0062], ["O", "2i", 0.4208, 0.3963, 0.3592], ["N", "2i", 0.1906, 0.2424, 0.1968], ["N", "2i", 0.4315, 0.0066, 0.6893], ["N", "2i", 0.4611, 0.6997, 0.8409]]}}, "measured": ["Measured at 223 K: a = 7.751 Å, b = 8.338 Å, c = 11.204 Å, α = 81.17°, β = 70.90° and γ = 71.73° (Organometallics, 2016; COD 4088618). The relaxed volume is 6.7% smaller. In the measured cell, the relaxed fractional coordinates put every atom but H within 0.18 Å of its measured place, and every H within 0.32 Å. A measured place of H is often rough, above all where it was found with X-rays, which hardly see H and put it too near the atom that it is bonded to."], "notes_on_the_results": {"notes": ["DFT reaches this structure both by itself and after a learned potential has taken the relaxation's first steps. No distortion of lower symmetry was looked for, except any that an order of spins or orbitals brings, so the crystal may be unstable against one.", "Its volume ends 7% smaller than in the measured structure from which it began. The calculation leaves out thermal and zero-point expansion.", "The strongest bonds, judged by their lengths, form separate C₁₄H₁₃O₂N₃ groups, and the shortest contact between those is H–H at 2.32 Å. Between atoms other than H it is C–O at 3.08 Å.", "No moments survive from a start with parallel spins.", "The band gap is indirect, from the zone-boundary point k = (0.5, 0, 0) to a point near k = (0.27, −0.07, 0.44). The least direct gap lies at a point near k = (0.32, −0.06, 0.53). Here k is in the reciprocal axes of the conventional cell."]}, "run_times": {"relaxation_and_ground_state": ["The learned potential PET-MAD, first guess at the structure, which DFT may not use (64 atoms): 31 s on 4 vCPUs (AMD EPYC).", "r²SCAN+rVV10 single point, 2 runs (64 atoms, 18 k-points, spin-polarised): 13 to 21 s each on 16 vCPUs (Intel Xeon).", "r²SCAN+rVV10 relaxation, 5 runs (64 atoms): from 6 s (18 k-points, 2 steps) to 30 s (12 k-points, 15 steps) on 16 vCPUs, summing to 90 s.", "r²SCAN+rVV10 single point with band energies, 4 runs (64 atoms, 18 k-points): from 6 s (bands at 15 k-points) to 37 s (bands at 54 k-points) on 16 vCPUs, summing to 83 s.", "Together these used 57 vCPU-minutes."]}}